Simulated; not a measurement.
{"title": "HF breaking the Si–O back bond of (*O)₃SiF, with H₂O as the proton's relay, on α-quartz SiO₂(10-10) with 7.6 vicinal silanols per nm²", "sort": "cleavage of a back bond", "process": "chemical etching, by neutral molecules or atoms in a vacuum, with no ions, light or solvent", "equation": "(*O)₃SiF + HF(g) + H₂O(g) → (*O)₂SiF₂ + *OH + H₂O(g)", "notation": "A star marks an atom that is bound to the rest of the solid, a dot a dangling bond, and (g) one molecule or atom in the gas.", "surface": "α-quartz SiO₂(10-10) with 7.6 vicinal silanols per nm². On the reacting Si atom, F took the place of OH.", "molecules": ["HF, hydrogen fluoride", "H₂O, water"], "series": [{"series": "A molecule breaks one of a surface atom's bonds (the etchant: HF; the surface: α-quartz SiO₂(10-10) with 7.6 vicinal silanols per nm²; the site: 1; the bond: to *O (a back bond); the atom's end groups: F; the atom's bonds to the solid: 3)", "what_changes": "the proton's relay", "here": "H₂O"}, {"series": "A molecule breaks one of a surface atom's bonds (the etchant: HF; the proton's relay: H₂O; the surface: α-quartz SiO₂(10-10) with 7.6 vicinal silanols per nm²; the site: 1; the bond: to *O (a back bond); the atom's bonds to the solid: 3)", "what_changes": "the atom's end groups", "here": "F"}, {"series": "A molecule breaks one of a surface atom's bonds (the etchant: HF; the proton's relay: H₂O; the atom's end groups: F; the atom's bonds to the solid: 3; the kind of bond: one to the solid)", "what_changes": "the surface and its site, and where an atom has unlike bonds the one that breaks", "here": "α-quartz SiO₂(10-10) with 7.6 vicinal silanols per nm²; site 1; (*O)₃SiF; bond to *O (a back bond)"}, {"series": "A molecule breaks one of a surface atom's bonds (the etchant: HF; the proton's relay: H₂O; the surface: α-quartz SiO₂(10-10) with 7.6 vicinal silanols per nm²; the site: 1; the atom's end groups at first: F; the kind of bond: one to the solid; the earlier steps' gas: HF)", "what_changes": "the number of earlier steps on that atom", "here": "0, (*O)₃SiF, bond to *O (a back bond)"}], "method": {"slab": "The slab was cut from the bulk crystal, with six planes of Si. Its lowest layers are held at the bulk's places, and their cut bonds are capped with OH. Its top was annealed with the learned potential PET-MAD-S 1.6, and r²SCAN+rVV10 then chose among several forms. For this record DFT relaxed all but the 50 held atoms of the slab's 119 (Si₃₀H₁₉O₆₉F), in a periodic cell of 11.12 by 11.80 Å at 85° (1.31 nm²) that is 25 Å high.", "dft": "Plane-wave PAW DFT, with a cutoff of 570 eV (around which the plane waves fade out), the Γ point alone, Gaussian smearing of 0.01 eV and a dipole correction. Each gas is one molecule in a box, at the same cutoff. Structures were converged on r²SCAN+rVV10's own forces, to 0.03 eV/Å unless a doubt says otherwise, by our optimiser, in which a learned potential only chooses the next point. Each energy is then a single point with a search for lower electronic states, magnetic ones included. The values in HSE06-D3(BJ), rev-vdW-DF2, RPBE and ωB97M-V are such single points on r²SCAN+rVV10's structures, and not those methods' own minima or saddles. RPBE has no dispersion term, so can put a state that dispersion binds, as it does a large adsorbed molecule, far too high.", "search": "Paths were searched with the potential PET-MAD (PET-MAD-S 1.6, learned from r²SCAN without spin), with D3(BJ) added. From 3 choices of reacting atoms it relaxed 179 poses with the bonds half made, tried to climb from 31 of them to saddles, and drove the bonds from 16 other starts, and found 9 paths, repeats included. 5 of the lowest paths were then tried in DFT. The record gives one that runs downhill from the gas if there is one, and otherwise the lowest, preferring those without side reactions. Each saddle has a negative curvature in DFT, and was followed down on both sides. A lower path, or another reaction altogether, may exist. Any barrier between the gas and the path's start wasn't searched for in DFT. Beside those counts, a second search from 40 new starts, with another learned potential, offered DFT two further paths. The lowest product was also sought by a second search, from new starts. Adsorbed forms were then sought again, by 236 relaxations on PET-MAD, this time also keeping those in which a proton passes to a base. DFT relaxed none of the new forms.", "clusters": "A value “on a cluster” is the slab's in ωB97M-V, plus the named method's less ωB97M-V's on H8F2O4Si2, which is cut from each structure around the reacting atoms, with H on its 5 cut bonds. A gas is its own cluster. Those runs are the DFT code's, all-electron and scalar-relativistic, with the functionals in x2c-TZVPPall with added diffuse functions, and with no counterpoise correction. CCSD(T) is on restricted Hartree–Fock orbitals, with a frozen core and frozen natural orbitals, in x2c-TZVPPall, and MP2 adds the step to x2c-QZVPPall with diffuse functions, without extrapolating. Whatever the cluster leaves out, such as most of a molecule's binding by dispersion, stays the hybrid's. As a test of the cut, the change from r²SCAN+rVV10 to ωB97M-V in the barrier differs by 0.05 eV between cluster and slab, or 3% of that value. The lowest product has a cluster of its own, around its reacting atoms and any other changed bonds, which is cut from the surface before the step too. No test of that cut is given.", "zero_point_terms": "They are harmonic, from the vibrations of 11 atoms at and around the reacting bonds, with all the others held.", "warnings": "The optimiser's points go through the program's interface for dynamics, which can warn of a trajectory's energy whenever the search jumps to an unrelated structure. A real change of electronic state at a given structure shows against its single point, and is then listed as a doubt."}, "known_errors": ["Where 17 saddles from the same search were set against experiments, mostly for small molecules on silicon and metals, r²SCAN+rVV10's energy from the gas was off by 0.38 eV on average (70% of their mean size), and too low in 16. Against seven measured activation energies of eliminations from silanes, halodisilanes and germanes in the gas, r²SCAN+rVV10 with zero-point terms was off by 0.18 eV on average (8%), and missed our mark on the changes between like reactions (0.28 eV off, or about 100% of their mean size). On those molecules ωB97M-V (7%) and CCSD(T) (5%) met our marks. The highest step of one atom's removal didn't predict the measured activation energies of eight whole etches of Si and SiO₂, and missed our mark. Three of those, all by halogens or their atoms, had a stage for which no path to a stable product was found, and the other five were off by 0.8 eV on average (about 80%).", "In a random 44 steps with a whole barrier, a harder search from another seed moved that by a mean 0.04 eV (3%), and lowered no highest saddle by over 0.05 eV, but in two it found only a barrier 0.3 or 0.5 eV (5 or 48%) higher. Of eight with a partial or stray path, it lowered one by 1.05 eV (75% of those barriers' mean). Of 11 with no barrier, it gave a saddle in one. ", "Energies are electronic ones, extrapolated to no smearing, with no zero-point, thermal or entropy terms and no spin–orbit coupling. They hold for this slab and coverage, and the slab's size wasn't varied for this case.", "A lower adsorbed form may still lie nearby. "], "doubts": ["Some of these results are doubtful; see the notes after them."], "reacting_bonds": {"mechanism_searched": "The reacting Si atom gains F, and the O atom from which it parts gains H. The proton goes by way of H₂O, which takes it and gives up one of its own.", "site_and_mechanism": "by a relay", "bonds_to_form": ["Si71–F120", "O122–H121", "O65–H123"], "bonds_to_break": ["F120–H121", "O122–H123", "Si71–O65"]}, "outcome": "One saddle was found on the path.", "values": [{"quantity": "barrier", "definition": "The energy of the saddle less that of the adsorbed complex. The path itself starts 0.53 eV above the latter, and no barrier between those two was calculated.", "eV": {"r²SCAN+rVV10": 1.62, "CCSD(T) on a cluster": 1.82, "HSE06-D3(BJ)": 1.9, "rev-vdW-DF2": 1.77, "RPBE": 2.45, "ωB97M-V": 1.69}, "agreement": "The slab's 4 methods with dispersion span 0.28 eV, or 17% of r²SCAN+rVV10's value.", "zero_point_term_to_add_eV": {"r²SCAN+rVV10": -0.04}}, {"quantity": "saddle's energy from the gas", "definition": "The energy of the saddle less that of the reactants apart. It's negative where the saddle lies below the gas's level.", "eV": {"r²SCAN+rVV10": 0.18, "CCSD(T) on a cluster": 0.61, "HSE06-D3(BJ)": 0.54, "rev-vdW-DF2": 0.41, "RPBE": 1.65, "ωB97M-V": 0.43}, "agreement": "The slab's 4 methods with dispersion agree on the sign, and span 0.36 eV, or 200% of r²SCAN+rVV10's value. RPBE, without dispersion, has the same sign as r²SCAN+rVV10.", "zero_point_term_to_add_eV": {"r²SCAN+rVV10": 0.16}}, {"quantity": "reverse barrier", "definition": "The energy of the saddle less that of the path's end.", "eV": {"r²SCAN+rVV10": 0.73, "CCSD(T) on a cluster": 0.91, "HSE06-D3(BJ)": 0.79, "rev-vdW-DF2": 0.68, "RPBE": 0.97, "ωB97M-V": 0.81}, "agreement": "The slab's 4 methods with dispersion span 0.13 eV, or 18% of r²SCAN+rVV10's value.", "zero_point_term_to_add_eV": {"r²SCAN+rVV10": -0.06}}, {"quantity": "adsorption energy", "definition": "The energy of the adsorbed complex less that of the reactants apart. It's negative where the gas binds, before it reacts. Only places near the reacting sites were searched.", "eV": {"r²SCAN+rVV10": -1.44, "CCSD(T) on a cluster": -1.22, "HSE06-D3(BJ)": -1.35, "rev-vdW-DF2": -1.36, "RPBE": -0.8, "ωB97M-V": -1.26}, "agreement": "The slab's 4 methods with dispersion agree on the sign, and span 0.18 eV, or 12% of r²SCAN+rVV10's value. RPBE, without dispersion, has the same sign as r²SCAN+rVV10.", "zero_point_term_to_add_eV": {"r²SCAN+rVV10": 0.2}}, {"quantity": "reaction energy", "definition": "The energy of the products apart less that of the reactants apart. It's negative where the step releases energy. The surface after was relaxed from this path's end, and may not be in its lowest form.", "eV": {"r²SCAN+rVV10": 0.0, "CCSD(T) on a cluster": 0.15, "HSE06-D3(BJ)": 0.22, "rev-vdW-DF2": 0.2, "RPBE": 0.74, "ωB97M-V": 0.1}, "agreement": "The slab's 4 methods with dispersion span 0.22 eV.", "zero_point_term_to_add_eV": {"r²SCAN+rVV10": 0.1}}, {"quantity": "reaction energy to the lowest product found", "definition": "The same equation's energy, to the lowest product of a separate search over sites and conformers, which a learned potential proposed and DFT relaxed. No path to that product was calculated. This case's series take this value. Its route or site: by a relay. In it O56 is bonded to H123 and Si46; Si71 is bonded to F119, F120, O77 and O65; F120 is bonded to Si71; H123 is bonded to O56.", "eV": {"r²SCAN+rVV10": -0.42, "CCSD(T) on a cluster": -0.31, "HSE06-D3(BJ)": -0.27, "rev-vdW-DF2": -0.31, "RPBE": -0.09, "ωB97M-V": -0.33}, "agreement": "The slab's 4 methods with dispersion agree on the sign, and span 0.15 eV, or 36% of r²SCAN+rVV10's value. RPBE, without dispersion, has the same sign as r²SCAN+rVV10."}, {"quantity": "reaction energy before anything leaves", "definition": "The energy of the path's end less that of the reactants apart.", "eV": {"r²SCAN+rVV10": -0.55, "CCSD(T) on a cluster": -0.3, "HSE06-D3(BJ)": -0.24, "rev-vdW-DF2": -0.26, "RPBE": 0.68, "ωB97M-V": -0.38}, "agreement": "The slab's 4 methods with dispersion agree on the sign, and span 0.31 eV, or 56% of r²SCAN+rVV10's value. RPBE, without dispersion, has the opposite sign to r²SCAN+rVV10.", "zero_point_term_to_add_eV": {"r²SCAN+rVV10": 0.22}}, {"quantity": "desorption energy of what leaves", "definition": "The energy of the products apart less that of the path's end. It includes the surface's relaxation afterwards, and no barrier to it was searched for. In r²SCAN+rVV10 its surface after the step lies 0.42 eV above the lowest product found, so a better way to the gas may need up to that much less.", "eV": {"r²SCAN+rVV10": 0.55, "CCSD(T) on a cluster": 0.46, "HSE06-D3(BJ)": 0.46, "rev-vdW-DF2": 0.46, "RPBE": 0.06, "ωB97M-V": 0.48}, "agreement": "The slab's 4 methods with dispersion agree on the sign, and span 0.09 eV, or 16% of r²SCAN+rVV10's value. RPBE, without dispersion, has the same sign as r²SCAN+rVV10.", "zero_point_term_to_add_eV": {"r²SCAN+rVV10": -0.12}}], "rate_constants": {"about": "log₁₀ of rates in s⁻¹ over one saddle at one site, by harmonic transition-state theory. Each takes its method's energies, and r²SCAN+rVV10's quantum vibrations of the atoms that the zero-point terms cover, with those under 50 cm⁻¹ raised to that. The spread is that of the methods with dispersion. It isn't the whole error, since tunnelling, other paths, anharmonic motion and the other atoms' entropy are left out. None is given where a barrier is too low for the theory, or from a molecule that the method binds by under 3kT. They haven't been checked against measurements, and aren't rates of growth or etching.", "tables": [{"of": "From the adsorbed complex over the saddle. The molecule can desorb instead, so this doesn't rank gases by how readily they react.", "rates": [{"celsius": 25, "log10_per_second": {"r²SCAN+rVV10": -15.2, "CCSD(T) on a cluster": -18.6, "HSE06-D3(BJ)": -19.9, "rev-vdW-DF2": -17.8, "RPBE": -29.1, "ωB97M-V": -16.3}, "spread_in_decades": 4.7}, {"celsius": 250, "log10_per_second": {"r²SCAN+rVV10": -3.9, "CCSD(T) on a cluster": -5.8, "HSE06-D3(BJ)": -6.5, "rev-vdW-DF2": -5.4, "RPBE": -11.8, "ωB97M-V": -4.5}, "spread_in_decades": 2.6}, {"celsius": 600, "log10_per_second": {"r²SCAN+rVV10": 2.1, "CCSD(T) on a cluster": 0.9, "HSE06-D3(BJ)": 0.5, "rev-vdW-DF2": 1.2, "RPBE": -2.7, "ωB97M-V": 1.7}, "spread_in_decades": 1.6}]}, {"of": "Backwards from the path's end over the saddle. The molecule can desorb instead, so this doesn't rank gases by how readily they react.", "rates": [{"celsius": 25, "log10_per_second": {"r²SCAN+rVV10": 0.7, "CCSD(T) on a cluster": -2.4, "HSE06-D3(BJ)": -0.3, "rev-vdW-DF2": 1.6, "RPBE": null, "ωB97M-V": -0.6}, "spread_in_decades": 4.0}, {"celsius": 250, "log10_per_second": {"r²SCAN+rVV10": 5.4, "CCSD(T) on a cluster": 3.6, "HSE06-D3(BJ)": 4.8, "rev-vdW-DF2": 5.8, "RPBE": null, "ωB97M-V": 4.6}, "spread_in_decades": 2.2}, {"celsius": 600, "log10_per_second": {"r²SCAN+rVV10": 7.7, "CCSD(T) on a cluster": 6.7, "HSE06-D3(BJ)": 7.4, "rev-vdW-DF2": 8.0, "RPBE": null, "ωB97M-V": 7.3}, "spread_in_decades": 1.3}]}]}, "notes": ["The search met a form of the surface 0.05 eV below the one that it began from, and energies count from the lower. A state that doesn't share that form may be too high by about as much."], "states": {"about": "All of these are r²SCAN+rVV10's, unless a key names another method. An atom's number is its place in the cell, and a bonded neighbour is any atom within about 1.3 times the sum of the covalent radii, which at a saddle can be a mere contact. Energies count from the surface before the step, with any arriving gas far away. An imaginary wavenumber is from DFT's curvature along a direction that the optimiser's model gave, so its size is a lower limit. Stiff vibrations are the harmonic ones above 1300 cm⁻¹, of the atoms around the reacting bonds alone. A slab's gap and edges are those of the whole thin slab at its k-points, surface states and underside included, so they aren't the material's own. Where a molecule has no bound empty level, its LUMO is a state of its box. The dipole is the whole cell's, and is positive where its positive end is on top.", "in_order": [{"state": "the surface before the step", "is": "a minimum", "lengths_Å": {"Si71–O65": 1.61}, "bonded_neighbours_Å": {"O65": "Si71 1.61, Si70 1.62", "Si71": "F119 1.59, O77 1.60, O56 1.61, O65 1.61"}, "bader_charges_e": {"O65": -1.68, "Si71": 3.37}, "gap_eV": {"r²SCAN+rVV10": 6.24, "HSE06-D3(BJ)": 7.36}, "band_edges_from_the_vacuum_eV": {"r²SCAN+rVV10": {"highest_filled": -8.18, "lowest_empty": -1.94}, "HSE06-D3(BJ)": {"highest_filled": -9.11, "lowest_empty": -1.76}}, "dipole_e_Å": -0.17, "angles_deg": {"Si71–O65–Si70": 141}}, {"state": "the first arriving gas", "is": "a molecule of HF", "lengths_Å": {"F120–H121": 0.92}, "stiff_vibrations_per_cm": [4095], "bonded_neighbours_Å": {"F120": "H121 0.92", "H121": "F120 0.92"}, "bader_charges_e": {"F120": -0.72, "H121": 0.72}, "homo_lumo_gap_eV": {"r²SCAN+rVV10": 9.73, "HSE06-D3(BJ)": 10.74}}, {"state": "the second arriving gas", "is": "a molecule of H₂O", "lengths_Å": {"O122–H123": 0.96}, "stiff_vibrations_per_cm": [1643, 3811, 3912], "bonded_neighbours_Å": {"O122": "H123 0.96, H124 0.96", "H123": "O122 0.96"}, "bader_charges_e": {"O122": -1.14, "H123": 0.57}, "homo_lumo_gap_eV": {"r²SCAN+rVV10": 7.22, "HSE06-D3(BJ)": 7.97}}, {"state": "the adsorbed complex", "is": "a minimum off the path, the lowest that was found with the gas whole, which may lie at another site", "energy_eV": -1.44, "lengths_Å": {"O122–H121": 1.4, "F120–H121": 1.01, "O122–H123": 0.97, "F120–H108": 1.54, "H124–O111": 1.86}, "stiff_vibrations_per_cm": [1686, 2434, 3550, 3598], "bonded_neighbours_Å": {"H108": "O103 1.00", "O111": "H115 0.99, Si72 1.63", "F120": "H121 1.01", "H121": "F120 1.01", "O122": "H123 0.97, H124 0.98", "H123": "O122 0.97", "H124": "O122 0.98"}, "bader_charges_e": {"H108": 0.69, "O111": -1.49, "F120": -0.78, "H121": 0.73, "O122": -1.21, "H123": 0.63, "H124": 0.63, "sum over the atoms from the gas": -0.01}, "gap_eV": {"r²SCAN+rVV10": 6.2, "HSE06-D3(BJ)": 7.31}, "dipole_e_Å": -0.48}, {"state": "the path's start", "is": "a minimum", "energy_eV": -0.91, "lengths_Å": {"Si71–F120": 6.68, "O122–H121": 1.7, "O65–H123": 3.85, "F120–H121": 0.94, "O122–H123": 0.96, "Si71–O65": 1.61}}, {"state": "the saddle", "is": "a saddle", "energy_eV": 0.18, "lengths_Å": {"Si71–F120": 1.81, "O122–H121": 1.09, "O65–H123": 1.92, "F120–H121": 1.3, "O122–H123": 0.99, "Si71–O65": 1.71}, "angles_deg": {"H121–F120–Si71": 110, "O65–Si71–F120": 84, "F120–H121–O122": 155, "H123–O122–H121": 96, "O122–H123–O65": 135, "Si71–O65–H123": 97}, "imaginary_wavenumber_per_cm": 157, "stiff_vibrations_per_cm": [1400, 1672, 2079, 2628, 3391], "bonded_neighbours_Å": {"O65": "Si70 1.61, Si71 1.71", "Si71": "O77 1.64, O56 1.67, O65 1.71, F119 1.64, F120 1.81", "F120": "Si71 1.81", "H121": "O122 1.09", "O122": "H123 0.99, H124 1.03, H121 1.09", "H123": "O122 0.99"}, "bader_charges_e": {"O65": -1.65, "Si71": 3.38, "F120": -0.82, "H121": 0.69, "O122": -1.24, "H123": 0.64}, "gap_eV": {"r²SCAN+rVV10": 6.16, "HSE06-D3(BJ)": 7.29}, "dipole_e_Å": -0.02}, {"state": "the path's end", "is": "a minimum", "energy_eV": -0.55, "lengths_Å": {"Si71–F120": 1.57, "O122–H121": 0.96, "O65–H123": 0.98, "F120–H121": 3.05, "O122–H123": 1.88, "Si71–O65": 2.83}, "stiff_vibrations_per_cm": [1607, 3355, 3542, 3864], "bonded_neighbours_Å": {"O65": "H123 0.98, Si70 1.62", "Si71": "F120 1.57, F119 1.59, O77 1.60, O56 1.61", "F120": "Si71 1.57", "H121": "O122 0.96", "O122": "H121 0.96, H124 0.98", "H123": "O65 0.98"}, "bader_charges_e": {"O65": -1.46, "Si71": 3.38, "F120": -0.86, "H121": 0.6, "O122": -1.22, "H123": 0.63}, "gap_eV": {"r²SCAN+rVV10": 6.43, "HSE06-D3(BJ)": 7.53}, "dipole_e_Å": 0.18}, {"state": "the surface after the step", "is": "a minimum", "lengths_Å": {"Si71–F120": 1.56, "O65–H123": 0.97, "Si71–O65": 2.76}, "stiff_vibrations_per_cm": [3665], "bonded_neighbours_Å": {"O65": "H123 0.97, Si70 1.63", "Si71": "F120 1.56, F119 1.60, O77 1.60, O56 1.61", "F120": "Si71 1.56", "H123": "O65 0.97"}, "bader_charges_e": {"O65": -1.45, "Si71": 3.38, "F120": -0.86, "H123": 0.61}, "gap_eV": {"r²SCAN+rVV10": 6.39, "HSE06-D3(BJ)": 7.48}, "band_edges_from_the_vacuum_eV": {"r²SCAN+rVV10": {"highest_filled": -8.49, "lowest_empty": -2.09}, "HSE06-D3(BJ)": {"highest_filled": -9.4, "lowest_empty": -1.92}}, "dipole_e_Å": -0.29}, {"state": "the leaving gas", "is": "a molecule of H₂O", "lengths_Å": {"O122–H121": 0.96}, "stiff_vibrations_per_cm": [1641, 3812, 3912], "bonded_neighbours_Å": {"H121": "O122 0.96", "O122": "H124 0.96, H121 0.96"}, "bader_charges_e": {"H121": 0.57, "O122": -1.14}, "homo_lumo_gap_eV": {"r²SCAN+rVV10": 7.22, "HSE06-D3(BJ)": 7.97}}]}, "structures": {"about": "Positions in Å of the reacting groups and the atoms that hold them, with the vacuum along +z. The minima and saddles are r²SCAN+rVV10's. The slab is periodic in its plane, so two bonded atoms may be printed a cell apart.", "the path's start": "O56 4.64 10.94 12.50; O65 2.66 9.32 13.35; Si70 1.08 9.61 13.45; Si71 4.12 9.95 13.66; O77 5.16 8.75 13.88; F119 4.09 10.73 15.02; F120 4.15 5.43 18.57; H121 3.79 5.94 17.88; O122 3.25 6.92 16.59; H123 3.06 7.82 16.87; H124 2.45 6.59 16.11", "the saddle": "O56 4.54 10.87 12.43; O65 2.77 9.36 13.27; Si70 1.19 9.66 13.32; Si71 4.21 10.07 13.86; O77 5.22 8.78 13.92; F119 5.02 11.20 14.72; F120 3.44 9.80 15.49; H121 3.05 8.57 15.59; O122 2.93 7.54 15.26; H123 2.88 7.75 14.30; H124 2.06 6.99 15.40", "the path's end": "O56 4.63 10.96 12.55; O65 2.37 8.78 13.46; Si70 0.90 9.44 13.51; Si71 4.64 10.35 14.05; O77 5.17 8.84 14.03; F119 5.65 11.23 14.91; F120 3.38 10.51 14.95; H121 2.85 8.15 16.80; O122 3.02 7.64 16.00; H123 2.65 8.47 14.34; H124 2.29 7.00 15.86"}, "notes_on_the_results": {"doubts": ["The path's start lies 0.53 eV above the adsorbed complex. No path up to it was converged, so a higher saddle may lie there.", "Another proposed path, which might be lower, came to nothing in DFT. The path has a hump, at which no saddle was found."]}, "run_times": ["r²SCAN+rVV10 relaxation, with the learned potential PET-MAD choosing the steps, 15 runs (119 to 124 atoms): 49 to 180 s each on 16 vCPUs (AMD EPYC, AMD EPYC 9755, Intel Xeon).", "r²SCAN+rVV10 single point, with a search for lower electronic states, 18 runs (119 to 124 atoms): 38 to 158 s each on 16 vCPUs (AMD EPYC, AMD EPYC 9755, Intel Xeon).", "search for the lowest product with the learned potential PET-MAD and D3(BJ), 2 runs (121 to 124 atoms): 551 to 601 s each on 16 vCPUs (AMD EPYC).", "search for the step's paths with the learned potential PET-MAD and D3(BJ) (124 atoms): 5,642 s on 16 vCPUs (AMD EPYC).", "starts for a second search with the learned potential PET-MAD and D3(BJ) (124 atoms): 382 s on 8 vCPUs (AMD EPYC).", "searches for saddles and their ends with a learned potential, and not DFT (124 atoms): 163 s on one shared H100.", "single points on a second search's paths with the learned potential PET-MAD and D3(BJ) (124 atoms): 170 s on 4 vCPUs (Intel Xeon).", "r²SCAN+rVV10 relaxation of a molecule in the DFT code, with the learned potential PET-MAD choosing the steps, 3 runs (2 to 3 atoms): 11 to 48 s each on 8 vCPUs (AMD EPYC, Intel Xeon).", "r²SCAN+rVV10 single point of a molecule in the DFT code, with a search for lower electronic states, 3 runs (2 to 3 atoms): 12 to 47 s each on 8 vCPUs (AMD EPYC, Intel Xeon).", "r²SCAN+rVV10 search for saddles and their ends in the DFT code, with the learned potential PET-MAD choosing the steps (124 atoms): 5,444 s on 16 vCPUs (Intel Xeon).", "first guesses at the step's saddles with the learned potential PET-MAD and D3(BJ) (121 atoms): 531 s on 16 vCPUs (AMD EPYC).", "relaxations with a learned potential, and not DFT (121 atoms): 71 s on one shared H100.", "checks of the proposed structures with the learned potential PET-MAD and D3(BJ) (121 atoms): 17 s on 8 vCPUs (Intel Xeon).", "rev-vdW-DF2 single point, with a search for lower electronic states, 2 runs (119 to 121 atoms): 31 to 34 s each on 16 vCPUs (AMD EPYC).", "RPBE single point, with a search for lower electronic states, 2 runs (119 to 121 atoms): 23 to 24 s each on 16 vCPUs (AMD EPYC).", "HSE06-D3(BJ) single point, with a search for lower electronic states, 2 runs (119 to 121 atoms): 168 to 331 s each on 16 vCPUs (AMD EPYC, Intel Xeon).", "ωB97M-V single point, with a search for lower electronic states, 2 runs (119 to 121 atoms): 380 to 961 s each on 16 vCPUs (AMD EPYC, Intel Xeon).", "rev-vdW-DF2 single point of a molecule in the DFT code, with a search for lower electronic states, 3 runs (2 to 3 atoms): 9 to 39 s each on 8 vCPUs (AMD EPYC, Intel Xeon).", "RPBE single point of a molecule in the DFT code, with a search for lower electronic states, 3 runs (2 to 3 atoms): 6 to 25 s each on 8 vCPUs (AMD EPYC, Intel Xeon).", "HSE06-D3(BJ) single point of a molecule in the DFT code, with a search for lower electronic states, 3 runs (2 to 3 atoms): 12 to 41 s each on 8 vCPUs (AMD EPYC, Intel Xeon).", "ωB97M-V single point of a molecule in the DFT code, with a search for lower electronic states, 3 runs (2 to 3 atoms): 30 to 125 s each on 8 vCPUs (AMD EPYC, Intel Xeon).", "rev-vdW-DF2 single points on 4 structures in the DFT code, with a search for lower electronic states (124 atoms): 278 s on 16 vCPUs (Intel Xeon).", "RPBE single points on 4 structures in the DFT code, with a search for lower electronic states (124 atoms): 74 s on 16 vCPUs (AMD EPYC).", "HSE06-D3(BJ) single points on 4 structures in the DFT code, with a search for lower electronic states (124 atoms): 844 s on 16 vCPUs (Intel Xeon).", "ωB97M-V single points on 4 structures in the DFT code, with a search for lower electronic states (124 atoms): 2,438 s on 16 vCPUs (Intel Xeon).", "r²SCAN+rVV10 force constants by finite differences in the DFT code, 5 runs (119 to 124 atoms): 236 to 1,079 s each on 16 vCPUs (AMD EPYC, Intel Xeon).", "r²SCAN+rVV10 force constants by finite differences in the DFT code, 3 runs (2 to 3 atoms): 25 to 140 s each on 8 vCPUs (AMD EPYC, Intel Xeon).", "search for adsorbed complexes with the learned potential PET-MAD and D3(BJ), 2 runs (124 atoms): 824 to 1,358 s each on 16 vCPUs (AMD EPYC).", "single points of a molecule or a capped cluster in HSE06-D3(BJ), ωB97M-V, r²SCAN+rVV10, in a triple-zeta basis, in the DFT code, 10 runs (2 to 16 atoms): 3 to 88 s each on 8 vCPUs (AMD EPYC, AMD EPYC 9755, Intel Xeon).", "CCSD(T) of a molecule or a capped cluster in a triple-zeta basis, with MP2 in a quadruple-zeta one, in the DFT code, 7 runs (11 to 16 atoms): 20 to 80 s each on 16 vCPUs (AMD EPYC, AMD EPYC 9755, Intel Xeon).", "CCSD(T) of a molecule or a capped cluster in a triple-zeta basis, with MP2 in a quadruple-zeta one, in the DFT code, 3 runs (2 to 3 atoms): 4 to 20 s each on 8 vCPUs (AMD EPYC, Intel Xeon)."]}